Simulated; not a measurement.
{"formula": "Sr2Zn2AsP2", "space_group": "C2/m", "property": "refractive index and optical absorption", "method": {"name": "r²SCAN by independent particles, moved to HSE06's gap, without excitons, local fields, phonons or spin–orbit coupling", "program": "dft", "known_error": "In our tests on 54 crystals with direct gaps over 1.2 eV, it missed the refractive index measured below the gap by 3% on average, while Abbe numbers were about a quarter too high, and absorption near the edge was often only half the measured."}, "notes": ["Coordinates of k are in the reciprocal axes of the conventional cell."], "caution": "Some of these results are doubtful; see the notes after them.", "values": {"refractive_index_at_long_wavelengths": 3.13, "electronic_permittivity": 9.8, "refractive_index_at_589_nm": 3.56, "refractive_index_at_589_nm_by_polarisation": {"along b": 3.43, "at 5° from a": 3.42, "nearly perpendicular to the ab plane": 3.83}, "birefringence_at_long_wavelengths": 0.198, "birefringence_at_589_nm": 0.411, "abbe_number": null, "onset_of_direct_absorption_at_1_per_μm_eV": 1.0, "onset_above_band_gap_eV": 0.36, "onset_of_direct_absorption_at_10_per_μm_eV": 2.03, "direct_absorption_at_589_nm_per_μm": 11, "efficiency_of_an_ideal_solar_cell_0.5_μm_thick_by_direct_absorption_percent": 15.1}, "structure": {"cell": {"a": 15.97, "b": 4.178, "c": 11.759, "beta": 126.03}, "sites": [["Sr", "4i", 0.1114, 0, 0.4521], ["Sr", "4i", 0.2346, 0, 0.8399], ["Zn", "4i", 0.0891, 0, 0.1488], ["Zn", "4i", 0.4629, 0, 0.1802], ["As", "4i", 0.4256, 0, 0.3737], ["P", "4i", 0.107, 0, 0.9571], ["P", "4i", 0.3525, 0, 0.7114]], "relaxed_in": "r²SCAN", "starting_structure": "a calculated one, made by putting other elements into a structure from the Materials Project or the Crystallography Open Database and relaxing it with the learned potential PET-OMat"}, "ground_state": {"method": "r²SCAN", "program": "dft", "energy_above_hull_meV_per_atom": 13, "magnetic_order": "none"}, "notes_on_the_results": {"notes": ["Every transition is moved up by 0.35 eV, which makes the least direct gap 0.70 eV, as in HSE06. The band gap in HSE06 is 0.64 eV, and without phonons nothing is absorbed between the two.", "The transition across r²SCAN's least direct gap, at a point near k = (0.6, 0, 0.05), is forbidden or nearly so: its Kane energy 2|p|²/m is under 0.01 eV. The first transition at that point whose mean Kane energy is 1 eV or more lies 1.89 eV higher.", "Direct absorption that is under 1 per μm, but can still matter in a thick piece, begins at the least direct gap of 0.70 eV.", "Some polarisation reaches 1 per μm at 0.91 eV, and at 1.47 eV all of them do, a spread of 0.56 eV. The first polarisation lies along b and the last nearly perpendicular to the bc plane, 90° apart. In between, the strongest absorption falls back to 1.5 per μm, at 1.38 eV.", "Up to 8 eV, the mean ε₂, smoothed by 0.1 eV, has a peak of 14 at 4.6 eV.", "Light of 589 nm lies above the direct gap, so the index there is the real part of a complex one, which we haven't tested and which can change fast with the wavelength. The mean index doesn't rise from 656 nm to 486, where it is 3.60 and 3.56, so it has no Abbe number.", "Sunlight (AM1.5G) offers 61.1 mA/cm² above the band gap of 0.64 eV, of which a film 500 nm thick on a mirror, with no reflection at its front, absorbs 45.3 by direct transitions. With only the radiative loss of a perfect absorber with that gap, a film's efficiency would be 15.1%. That is as uncertain as the absorption near the edge.", "The shift exceeds the gap that it corrects, so the strength of the absorption near the edge is uncertain. Local fields, which are strong in a molecule or a molecular ion, would lower the index most along its bonds, and can halve the birefringence.", "The onsets share the error of HSE06's gap. In our tests on 27 semiconductors to which it gave under 1 eV, HSE06 missed the measured gap by 0.2 eV on average.", "The remaining notes are on the crystal's structure and ground state.", "In r²SCAN, a gap as narrow as this crystal's is often half the real one, or less."]}, "run_times": {"this_property": ["HSE06 single point with band energies (14 atoms, 54 k-points, bands at 6 k-points): 32 s on 16 vCPUs (AMD EPYC).", "r²SCAN single point with independent-particle optics (14 atoms, 108 k-points, 149 bands, k·p interpolation between the k-points): 2.0 min on 4 vCPUs (AMD EPYC).", "r²SCAN single point with independent-particle optics (14 atoms, 108 k-points, 1 k-point for the optics, 38 empty bands): 44 s on 4 vCPUs (AMD EPYC).", "Together these used 20 vCPU-minutes."]}}